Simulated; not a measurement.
{"formula": "BaNiO3", "space_group": "P6_3/mmc", "property": "point defect", "of": {"defect": "interstitial Ni"}, "method": {"name": "r²SCAN supercell at one k-point, searched from several starting structures in PBEsol, relaxed in VASP, given its energies by single points in our DFT code, corrected for its size, and set against HSE06's band edges", "program": "VASP 6.6.1 for the supercells' structures, with our DFT code for their energies, our DFT code for the band edges and the permittivity, and pydefect 0.10.1 for the correction", "known_error": "This sort of defect wasn't checked systematically, but donors' levels deeper than 0.1 eV were 0.4 eV from measured ones on average, and anion vacancies' 0.6 eV; formation energies were 0.5 eV off for Schottky and Frenkel pairs, nearly all in halides, and a like calculation of neutral oxygen vacancies was 0.8 eV off. All those tests but the oxygen vacancies' had VASP's energies for the supercells, and not our DFT code's. The cells weren't relaxed again in our DFT code, which would usually change the energies only slightly. A capture's relaxation and emission peak are more sensitive to that."}, "notes": ["Charges from +4 to −2 were calculated, in a supercell of 60 atoms whose images lie 9.6 Å apart. There, at one mean-value k-point, away from Γ, VASP relaxed 31 defect structures with PBEsol, and then, with r²SCAN, the best at each charge that the defect held. A relaxation stops, often at its first step in the second functional, once it is predicted to gain under 4 meV more in the first or 8 meV in the second, and that gain is counted. One that runs out of steps may have up to 50 meV left. The size correction (after Kumagai and Oba) uses a static permittivity of 12 to 103 by axis.", "Where Ni has a partly filled d or f shell, its levels are less sure, since r²SCAN misplaces such a shell.", "The remaining notes are on the crystal's structure and ground state.", "The gap in r²SCAN is typically 20 to 30% too narrow, by our tests."], "caution": "Some of these results are doubtful; see the notes after them.", "values": {"host_band_gap_eV": 3.25, "stable_charges": null, "transition_levels": [{"charges": "+2/+1", "above_valence_band_eV": 2.01, "below_conduction_band_eV": 1.24}, {"charges": "+1/0", "above_valence_band_eV": null, "below_conduction_band_eV": null}, {"charges": "0/-1", "above_valence_band_eV": null, "below_conduction_band_eV": null}, {"charges": "-1/-2", "above_valence_band_eV": null, "below_conduction_band_eV": null}], "formation_energy_with_fermi_level_at_valence_band_top_eV": {"+4": null, "+2": -2.36, "+1": -0.35, "0": null, "-1": 4.36, "-2": 7.1}, "formation_energy_with_fermi_level_in_mid_gap_eV": 0.89, "growth_for_these_energies": {"favours_the_defect": "most", "chemical_potentials_from_elements_at_0_K_eV": {"Ni": -0.8}, "in_equilibrium_with": ["solid NiO from the Materials Project", "solid BaNiO₂ from the Materials Project"]}, "opposite_growth": {"chemical_potentials_from_elements_at_0_K_eV": {"Ni": -2.07}, "in_equilibrium_with": ["O₂ gas at 1000 K and 1 bar", "solid BaO from the Materials Project"], "adds_to_formation_energy_eV": 1.27}, "unpaired_electrons": {"+2": 2, "+1": 1, "0": 0, "-1": 1, "-2": 4}, "capture_of_a_carrier": {"charge_before": 1, "captures": "hole", "zero_phonon_line_eV": 2.01, "relaxation_energy_eV": 0.47, "mean_phonon_energy_meV": 56, "huang_rhys_factor": null, "classical_barrier_to_nonradiative_capture_eV": null, "emission_peak_if_radiative_eV": 1.55, "emission_width_at_300_K_eV": 0.43}}, "structure": {"cell": {"a": 5.65, "c": 4.779}, "sites": [["Ba", "2c", "1/3", "2/3", 0.25], ["Ni", "2a", 0, 0, 0], ["O", "6h", 0.8533, 0.7066, 0.25]], "relaxed_in": "r²SCAN", "starting_structure": "a measured one from the Crystallography Open Database"}, "ground_state": {"method": "r²SCAN", "program": "our DFT code", "energy_above_hull_meV_per_atom": 0, "magnetic_order": "none"}, "notes_on_the_results": {"notes": ["Aligned by the mean electrostatic potential, HSE06's valence-band top lies 1.19 eV below r²SCAN's, and its conduction-band bottom 0.45 eV above r²SCAN's, whose gap is 1.61 eV with the supercell's settings. Unless it is said below, a deep level stays put while those edges move, so its depth changes by that edge's shift.", "The formation energies and levels are from single points in our DFT code with r²SCAN, at the same k-point, on the structures that VASP relaxed: the perfect cell's and the defect's at charges of +4, +2, +1, 0, −1 and −2. The elements' energies are our DFT code's too, as the chemical potentials are. The structures, the spins, the orbitals that decide which states count and the relaxation that follows a capture are VASP's. So are r²SCAN's own gap and band edges above, and the energy by which the perfect crystal traps a carrier, which therefore compares only roughly with the energies here.", "At a charge of +2, with two unpaired electrons and 63% of the atoms' spin on one Ni, it has 3 O at 1.77 Å. At a charge of +1, with one unpaired electron and 67% of the atoms' spin on one Ni, it has 3 O at 1.79 to 1.81 Å. At a charge of −1, with one unpaired electron and 75% of the atoms' spin on four Ni, it has 3 O at 1.76 Å. At a charge of −2, with four unpaired electrons and 71% of the atoms' spin on four Ni, it has 4 O at 1.87 Å.", "From its element at 0 K, whatever else that would form, it costs 0.80 eV less.", "At a charge of +1 the defect can capture a hole from the valence-band top, which frees 2.01 eV. The atoms then move, by 1.3 amu^½ Å in mass-weighted distance, and give 0.47 eV to phonons, so the emission peaks at 1.55 eV. Of that relaxation, 0.32 eV is the correction for the cell's size, mostly for the ions' polarisation beyond it. The motion and its forces are only those within the cell. By the forces that set off that motion, the phonons' mean energy is 56 meV. That makes the band 0.38 eV wide at half its height in the cold, and 0.43 eV at 300 K. The classical barrier to capture and the Huang–Rhys factor are too sensitive to the small forces that were left on the initial structure to be given. Any error in HSE06's gap passes into these energies. Stiff modes rule the phonons' mean energy, so a Huang–Rhys factor made from it would be a lower bound. This isn't the light of a transition within Ni's own d or f shells, which wasn't calculated. In our tests in GaN, this method's emission peaks were 0.15 to 0.9 eV too low.", "The closed shell at a charge of 0 came out unstable beside a stable open one, from whose structure it wasn't started. So a lower form or spin of it may have been missed, and its energy and levels aren't settled.", "These numbers aren't settled, and are only for information. The charges that came out stable are +2, +1, −1 and −2. With the Fermi level at the valence-band top, the formation energy came out at 2.30 eV at a charge of 0. Counted from the valence-band top, the runs put the level (+1/−1) at 2.35 eV.", "O₂ is taken as no richer than at 1000 K and 1 bar, and all else is at 0 K. With the Fermi level near enough to the valence-band top its energy is below zero, so it would form until it had pushed the Fermi level back.", "At a charge of +4, where it isn't stable, the last carriers may be the band's own, which only so small a cell holds near the defect. By this method, the last electron at a charge of −2 is bound hardly more deeply, if at all, than one that traps itself in the perfect crystal, which gains 0.64 eV with its self-interaction avoided. So it may belong or pass to the host, and that charge may not be stable. Its structure at a charge of 0 isn't described here, and may differ by bonds that are broken or made. Only its likeliest places were calculated, so a lower one may have been missed. Only the nearest neighbours are listed, so longer bonds may be left out. The host's Ni may turn high-spin beside a defect, which wasn't sought, so lower states may have been missed. In such a compound of Ni, HSE06's gap may be too wide as well as too narrow, and the levels' depths err with it. The edges' error also passes into the formation energies of charged states, and of those with a shallow or localised carrier.", "At one or more charges, the potentials at the distant atoms, on which the correction for the supercell's size is aligned, disagree among themselves. So that correction is unusually uncertain there, and the values that it's likeliest to spoil aren't given."]}, "run_times": {"this_property": ["Our DFT code, r²SCAN single point, 8 runs: from 6 s (10 atoms, 80 k-points) to 97 s (61 atoms, 1 k-point, spin-polarised, charged cell) on 4 vCPUs, summing to 7.7 min.", "Our DFT code, HSE06 single point with band energies (10 atoms, 80 k-points, bands at 2 k-points): 32 s on 16 vCPUs (AMD EPYC).", "Our DFT code, r²SCAN single point with band energies (10 atoms, 150 k-points, bands at 4 k-points): 6 s on 4 vCPUs (AMD EPYC).", "Our DFT code, r²SCAN DFPT Γ-point phonons, permittivity and Born charges with their ground state (10 atoms, 150 k-points, further k-points of its own for the field's response): 18 s on 16 vCPUs (AMD EPYC).", "Our DFT code, r²SCAN DFPT Γ-point phonons with their ground state (10 atoms, 576 k-points): 37 s on 16 vCPUs (AMD EPYC).", "pydefect, finite-size charge corrections, 36 runs: 2 to 3 s each on 4 vCPUs, summing to 90 s.", "Its runs, timed or not, include those on the perfect crystal, and any on an element, but not those behind its hull of competing phases."]}}